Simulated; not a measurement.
{"formula": "Cu3In2(PO4)4", "space_group": "P2_1/c", "property": "phonon spectrum", "method": {"name": "harmonic phonons by finite displacements in r²SCAN", "program": "The DFT code for the forces and phonopy 4.13 for the interpolation, with our own scripts for the force constants and sums", "known_error": "In our tests of r²SCAN on magnetic insulators, mostly with a U, the highest optical frequency at Γ, without any longitudinal shift, was typically 1% from the measured one and at worst 35% (17 crystals), and the entropy, which lacks the spins' part, up to 22% too low (4)."}, "notes": ["The force constants are from frozen waves at 8 distinct wavevectors, on a superlattice that is at least 15 Å across.", "The LO–TO splitting is from Born charges and ε∞ found by perturbation theory with PBEsol+U, on the crystal as relaxed in PBEsol+U, with a U of 7 eV on Cu, so the longitudinal modes and the highest frequency are less sure than the rest.", "The optical frequencies at Γ are without the shift of the longitudinal modes.", "The sums over the modes are given whether or not the crystal survives to each temperature, and leave out anharmonicity, thermal expansion and the spins' part.", "An instability between the calculated wavevectors could be missed, as could a weak one to a uniform strain.", "The Debye temperature is that of a Debye spectrum with the same mean frequency, and can lie far from the usual one, which rests on the sound waves.", "The dispersion's lines are in the reciprocal axes of the conventional cell, and run from Γ up to the wave that doubles the primitive cell. A point with * is interpolated, which is least sure for the lowest branches, and can make a real mode imaginary. At ζ = 0 the longitudinal modes have their shift for that direction. Only the lowest and the highest modes are listed, and … stands for the rest.", "Wavevectors q are in the reciprocal axes of the conventional cell.", "The remaining notes are on the crystal's structure and ground state.", "r²SCAN can choose the wrong magnetic order, or give one to a crystal that really has none."], "caution": "The crystal's structure or ground state is in some doubt; see the notes after the results.", "values": {"has_imaginary_modes": false, "highest_frequency_cm-1": 1195, "optical_frequencies_at_gamma_cm-1": [72, 87, 91, 92, 95, 97, 100, 100, 106, 107, 112, 117, 119, 120, 128, 134, 138, 140, 141, 143, 146, 148, 156, 156, 157, 162, 164, 168, 169, 178, 180, 184, 188, 191, 193, 196, 199, 209, 209, 210, 216, 219, 222, 226, 227, 232, 235, 244, 245, 251, 252, 253, 254, 255, 256, 272, 274, 275, 276, 284, 295, 301, 309, 313, 323, 326, 336, 347, 353, 368, 380, 389, 394, 406, 406, 412, 421, 422, 422, 433, 455, 467, 472, 473, 475, 483, 486, 488, 499, 507, 513, 524, 524, 528, 532, 536, 536, 537, 538, 544, 547, 549, 550, 564, 575, 577, 581, 626, 636, 636, 639, 657, 660, 660, 675, 892, 892, 895, 895, 914, 917, 921, 926, 946, 948, 952, 954, 955, 958, 959, 977, 1037, 1039, 1045, 1053, 1068, 1070, 1073, 1103, 1114, 1130, 1135, 1153, 1154, 1157, 1160, 1166], "highest_longitudinal_frequency_at_gamma_cm-1": 1195, "frequencies_at_zone_boundary_cm-1": {"q = (0, 1/2, 0)": [52, 52, 65, 65, 85, 85, 93, 93, 97, 97, 104, 104, 112, 112, 121, 121, 124, 124, 135, 135, 137, 137, 140, 140, 153, 153, 160, 160, 164, 164, 174, 174, 178, 178, 185, 185, 190, 190, 196, 196, 199, 199, 214, 214, 219, 219, 234, 234, 236, 236, 240, 240, 248, 248, 253, 253, 255, 255, 274, 274, 278, 278, 295, 295, 308, 308, 317, 317, 342, 342, 359, 359, 372, 372, 385, 385, 401, 401, 418, 418, 423, 423, 442, 442, 470, 470, 480, 480, 484, 484, 493, 493, 511, 511, 524, 524, 530, 530, 537, 537, 541, 541, 546, 546, 550, 550, 569, 569, 584, 584, 631, 631, 640, 640, 658, 658, 669, 669, 894, 894, 896, 896, 917, 917, 921, 921, 949, 949, 952, 952, 957, 957, 985, 985, 1043, 1043, 1061, 1061, 1063, 1063, 1106, 1106, 1123, 1123, 1147, 1147, 1159, 1159, 1161, 1161], "q = (1/2, 0, 0)": [55, 62, 63, 69, 81, 85, 88, 97, 98, 102, 103, 106, 112, 115, 116, 118, 129, 129, 129, 134, 139, 140, 142, 143, 149, 156, 157, 160, 164, 167, 170, 175, 176, 177, 179, 180, 187, 195, 197, 201, 202, 208, 215, 217, 222, 222, 225, 230, 231, 238, 240, 240, 242, 251, 251, 256, 258, 263, 270, 274, 274, 287, 293, 296, 302, 307, 318, 326, 328, 336, 343, 357, 364, 380, 392, 398, 410, 412, 414, 419, 421, 422, 433, 457, 469, 470, 475, 479, 479, 488, 490, 496, 508, 511, 526, 528, 531, 532, 538, 538, 538, 539, 544, 546, 547, 550, 561, 575, 577, 582, 632, 639, 642, 648, 655, 660, 665, 675, 893, 895, 895, 910, 917, 921, 925, 932, 946, 950, 950, 951, 957, 957, 968, 971, 1037, 1039, 1045, 1059, 1059, 1080, 1087, 1087, 1132, 1134, 1148, 1153, 1155, 1160, 1167, 1179], "q = (0, 0, 1/2)": [59, 59, 66, 66, 79, 79, 95, 95, 96, 96, 110, 110, 113, 113, 119, 119, 127, 127, 133, 133, 140, 140, 145, 145, 151, 151, 163, 163, 167, 167, 173, 173, 178, 178, 183, 183, 189, 189, 201, 201, 206, 206, 215, 215, 222, 222, 226, 226, 240, 240, 241, 241, 249, 249, 253, 253, 257, 257, 271, 271, 287, 287, 294, 294, 303, 303, 318, 318, 335, 335, 350, 350, 370, 370, 387, 387, 411, 411, 417, 417, 421, 421, 444, 444, 469, 469, 473, 473, 486, 486, 494, 494, 504, 504, 528, 528, 533, 533, 534, 534, 537, 537, 547, 547, 550, 550, 575, 575, 578, 578, 632, 632, 640, 640, 662, 662, 670, 670, 892, 892, 902, 902, 915, 915, 924, 924, 947, 947, 953, 953, 959, 959, 966, 966, 1036, 1036, 1059, 1059, 1067, 1067, 1086, 1086, 1135, 1135, 1144, 1144, 1158, 1158, 1184, 1184], "q = (1/2, 1/2, 0)": [70, 70, 71, 71, 82, 82, 88, 88, 97, 97, 101, 101, 108, 108, 120, 120, 125, 125, 130, 130, 143, 143, 147, 147, 156, 156, 159, 159, 164, 164, 174, 174, 179, 179, 182, 182, 189, 189, 198, 198, 204, 204, 213, 213, 220, 220, 229, 229, 236, 236, 240, 240, 247, 247, 250, 250, 256, 256, 270, 270, 280, 280, 300, 300, 307, 307, 318, 318, 330, 330, 356, 356, 371, 371, 392, 392, 405, 405, 417, 417, 420, 420, 444, 444, 471, 471, 482, 482, 485, 485, 493, 493, 509, 509, 526, 526, 531, 531, 537, 537, 542, 542, 544, 544, 548, 548, 567, 567, 584, 584, 638, 638, 640, 640, 658, 658, 669, 669, 893, 893, 903, 903, 914, 914, 923, 923, 948, 948, 952, 952, 959, 959, 978, 978, 1042, 1042, 1055, 1055, 1074, 1074, 1080, 1080, 1131, 1131, 1154, 1154, 1162, 1162, 1165, 1165], "q = (1/2, 0, 1/2)": [74, 74, 77, 77, 86, 86, 96, 96, 102, 102, 105, 105, 107, 107, 118, 118, 124, 124, 130, 130, 137, 137, 143, 143, 149, 149, 162, 162, 168, 168, 175, 175, 180, 180, 183, 183, 192, 192, 200, 200, 207, 207, 211, 211, 219, 219, 231, 231, 236, 236, 240, 240, 241, 241, 249, 249, 256, 256, 270, 270, 287, 287, 300, 300, 302, 302, 322, 322, 331, 331, 347, 347, 373, 373, 388, 388, 414, 414, 418, 418, 425, 425, 445, 445, 472, 472, 473, 473, 482, 482, 495, 495, 501, 501, 528, 528, 533, 533, 537, 537, 541, 541, 545, 545, 546, 546, 574, 574, 578, 578, 636, 636, 641, 641, 665, 665, 673, 673, 892, 892, 899, 899, 913, 913, 930, 930, 948, 948, 950, 950, 960, 960, 969, 969, 1034, 1034, 1053, 1053, 1072, 1072, 1082, 1082, 1118, 1118, 1158, 1158, 1162, 1162, 1180, 1180], "q = (1/2, 1/2, 1/2)": [74, 74, 82, 82, 82, 82, 88, 88, 95, 95, 99, 99, 104, 104, 110, 110, 128, 128, 131, 131, 141, 141, 142, 142, 155, 155, 163, 163, 171, 171, 172, 172, 180, 180, 184, 184, 192, 192, 208, 208, 215, 215, 217, 217, 221, 221, 224, 224, 231, 231, 238, 238, 250, 250, 252, 252, 259, 259, 267, 267, 276, 276, 282, 282, 313, 313, 321, 321, 333, 333, 362, 362, 362, 362, 387, 387, 414, 414, 419, 419, 420, 420, 443, 443, 474, 474, 475, 475, 481, 481, 494, 494, 502, 502, 526, 526, 532, 532, 538, 538, 543, 543, 543, 543, 548, 548, 574, 574, 581, 581, 638, 638, 639, 639, 664, 664, 672, 672, 894, 894, 896, 896, 919, 919, 922, 922, 952, 952, 952, 952, 963, 963, 967, 967, 1041, 1041, 1061, 1061, 1065, 1065, 1081, 1081, 1117, 1117, 1160, 1160, 1163, 1163, 1175, 1175], "q = (0, 1/2, 1/2)": [76, 76, 80, 80, 82, 82, 88, 88, 89, 89, 104, 104, 107, 107, 123, 123, 126, 126, 133, 133, 137, 137, 143, 143, 156, 156, 159, 159, 160, 160, 174, 174, 174, 174, 187, 187, 199, 199, 204, 204, 212, 212, 213, 213, 218, 218, 230, 230, 240, 240, 240, 240, 249, 249, 251, 251, 257, 257, 269, 269, 278, 278, 288, 288, 309, 309, 322, 322, 333, 333, 358, 358, 368, 368, 380, 380, 409, 409, 420, 420, 422, 422, 442, 442, 469, 469, 479, 479, 480, 480, 496, 496, 502, 502, 526, 526, 531, 531, 537, 537, 539, 539, 547, 547, 552, 552, 575, 575, 581, 581, 633, 633, 641, 641, 661, 661, 671, 671, 896, 896, 897, 897, 917, 917, 918, 918, 951, 951, 954, 954, 963, 963, 966, 966, 1043, 1043, 1057, 1057, 1071, 1071, 1082, 1082, 1133, 1133, 1144, 1144, 1161, 1161, 1177, 1177]}, "dispersion_cm-1": {"(ζ, 0, 0)": {"ζ = 0": [0, 0, 0, 72, 87, 91, 92, 95, 97, 100, 100, 107, 107, 112, 117, 119, 120, "…", 1153, 1154, 1157, 1166, 1178], "ζ = 1/4*": [29, 35, 53, 78, 83, 88, 91, 91, 93, 100, 101, 110, 111, 113, 117, "…", 1152, 1155, 1159, 1166, 1178], "ζ = 1/2": [55, 62, 63, 69, 81, 85, 88, 97, 98, 102, 103, 105, 112, 115, 116, "…", 1153, 1155, 1160, 1167, 1179]}, "(0, ζ, 0)": {"ζ = 0": [0, 0, 0, 72, 87, 91, 92, 95, 97, 100, 100, 106, 107, 113, 117, 119, 120, "…", 1153, 1154, 1160, 1160, 1166], "ζ = 1/4*": [28, 35, 62, 67, 81, 88, 93, 93, 95, 98, 100, 103, 108, 113, 116, "…", 1151, 1156, 1160, 1160, 1165], "ζ = 1/2": [52, 52, 65, 65, 85, 85, 93, 93, 97, 97, 104, 104, 112, 112, 121, 121, 124, 124, 135, 135, 137, 137, 140, 140, 153, 153, 160, 160, 164, 164, "…", 1106, 1106, 1123, 1123, 1147, 1147, 1159, 1159, 1161, 1161]}, "(0, 0, ζ)": {"ζ = 0": [0, 0, 0, 72, 87, 91, 92, 95, 97, 100, 101, 107, 108, 112, 117, 119, 120, "…", 1153, 1154, 1157, 1166, 1194], "ζ = 1/4*": [30, 34, 60, 80, 83, 83, 85, 87, 97, 100, 100, 107, 112, 114, 119, "…", 1150, 1155, 1159, 1172, 1192], "ζ = 1/2": [59, 59, 66, 66, 79, 79, 95, 95, 96, 96, 110, 110, 113, 113, 119, 119, 127, 127, 133, 133, 140, 140, 145, 145, 151, 151, 163, 163, 167, 167, "…", 1086, 1086, 1135, 1135, 1144, 1144, 1158, 1158, 1184, 1184]}}, "density_of_states": {"bin_width_cm-1": 100, "percent_of_modes": [7, 19, 17, 8, 11, 12, 5, 0, 2, 8, 5, 5]}, "mean_frequency_cm-1": 469, "mean_frequency_by_element_cm-1": {"Cu": 197, "In": 169, "P": 634, "O": 516}, "debye_temperature_of_the_mean_frequency_K": 899, "widest_gap_cm-1": 212, "branch_groups": [{"branches": 84, "range_cm-1": [0, 457], "kinetic_energy_percent": {"O": 56, "Cu": 20, "In": 14, "P": 10}}, {"branches": 10, "range_cm-1": [467, 514], "kinetic_energy_percent": {"O": 87}}, {"branches": 16, "range_cm-1": [524, 585], "kinetic_energy_percent": {"O": 75, "P": 22}}, {"branches": 8, "range_cm-1": [626, 679], "kinetic_energy_percent": {"O": 77, "P": 21}}, {"branches": 8, "range_cm-1": [891, 934], "kinetic_energy_percent": {"O": 72, "P": 28}}, {"branches": 8, "range_cm-1": [946, 994], "kinetic_energy_percent": {"O": 80, "P": 20}}, {"branches": 16, "range_cm-1": [1033, 1195], "kinetic_energy_percent": {"O": 64, "P": 36}}], "zero_point_energy_meV_per_atom": 87.1, "vibrational_free_energy_meV_per_atom": {"50 K": 87, "100 K": 86, "200 K": 77, "298 K": 63, "600 K": -14, "1000 K": -167}, "vibrational_entropy_J_per_K_mol_atoms": {"50 K": 1.1, "100 K": 4.4, "200 K": 11.3, "298 K": 17.2, "600 K": 30.8, "1000 K": 42.5}, "isochoric_heat_capacity_J_per_K_mol_atoms": {"50 K": 2.6, "100 K": 7.1, "200 K": 13.1, "298 K": 16.7, "600 K": 21.8, "1000 K": 23.6}, "isochoric_specific_heat_at_298_K_J_per_g_K": 0.522, "mean_on_site_force_constant_N_per_m": {"Cu": 203, "In": 264, "P": 978, "O": 344}, "rms_displacement_along_one_axis_at_298_K_Å": {"Cu": 0.088, "In": 0.07, "P": 0.069, "O": 0.09}, "rms_displacement_along_one_axis_at_0_K_Å": {"Cu": 0.043, "In": 0.034, "P": 0.04, "O": 0.057}, "rms_displacement_by_axis_at_298_K_Å": {"Cu": {"a": 0.086, "b": 0.078, "c": 0.092}, "In": {"a": 0.067, "b": 0.069, "c": 0.074}, "P": {"a": 0.07, "b": 0.066, "c": 0.07}, "O": {"a": 0.089, "b": 0.09, "c": 0.089}}}, "structure": {"cell": {"a": 8.94, "b": 8.829, "c": 7.882, "beta": 107.78}, "sites": [["Cu", "2a", 0, 0, 0], ["Cu", "4e", 0.4053, 0.1277, 0.388], ["In", "4e", 0.2444, 0.5005, 0.2464], ["P", "4e", 0.0866, 0.1883, 0.356], ["P", "4e", 0.4011, 0.6623, 0.6589], ["O", "4e", 0.061, 0.6396, 0.1035], ["O", "4e", 0.0872, 0.1354, 0.8428], ["O", "4e", 0.1109, 0.1262, 0.1867], ["O", "4e", 0.2375, 0.1335, 0.5071], ["O", "4e", 0.268, 0.6105, 0.5003], ["O", "4e", 0.4045, 0.6622, 0.19], ["O", "4e", 0.4053, 0.5843, 0.833], ["O", "4e", 0.4366, 0.1474, 0.8805]], "relaxed_in": "r²SCAN", "starting_structure": "a measured one from the Crystallography Open Database"}, "ground_state": {"method": "r²SCAN", "program": "dft", "energy_above_hull_meV_per_atom": 2, "magnetic_order": "antiferromagnetic"}, "notes_on_the_results": {"notes": ["The zone's boundary is listed only where a wave doubles the cell. The softest mode there has 31% of its kinetic energy on O, 28% on In, 28% on Cu and 14% on P.", "The forces are those of its calculated antiferromagnetic order at 0 K.", "The remaining notes are on the crystal's structure and ground state.", "Without a U, the gap in r²SCAN of a compound with moments on an open d shell can be several times too narrow."]}, "run_times": {"this_property": ["r²SCAN single point, 348 runs (spin-polarised): from 44 s (50 atoms, 48 k-points) to 7.8 min (100 atoms, 24 k-points) on 16 vCPUs, summing to 20 h.", "PBEsol+U single point, 3 runs (50 atoms, spin-polarised): from 16 s (16 k-points) to 79 s (72 k-points) on 16 vCPUs (Intel Xeon), summing to 2.0 min.", "PBEsol+U search for the lowest filling of the orbitals (50 atoms, 6 k-points, spin-polarised, light settings): 1.8 min on 4 vCPUs (Intel Xeon).", "PBEsol+U relaxation (50 atoms, 16 k-points, spin-polarised, 6 steps): 46 s on 16 vCPUs (Intel Xeon).", "PBEsol+U single point with band energies, 2 runs (50 atoms, 72 k-points, spin-polarised): 1.9 min (bands at 96 k-points) and 2.4 min (bands at 68 k-points) on 16 vCPUs (Intel Xeon).", "PBEsol+U DFPT permittivity and Born charges with their ground state (50 atoms, 24 k-points, further k-points of its own for the field's response, spin-polarised): 2.8 min on 16 vCPUs (AMD EPYC).", "phonopy, phonon spectrum and thermal properties from given force constants (50 atoms): 17 s on 4 vCPUs (AMD EPYC).", "phonopy, phonon density of states from given force constants (50 atoms): 6 s on 4 vCPUs (AMD EPYC).", "phonopy, phonon dispersion from given force constants (50 atoms): 2 s on 4 vCPUs (AMD EPYC).", "Together these used 329 vCPU-hours."]}}